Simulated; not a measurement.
{"what": "Decomposition of Al(CH3CH(CH2)CH3)2(acac) in the gas", "formula": "AlC13H25O2", "abbreviations": {"CH3CH(CH2)CH3": "isobutyl, bound by its CH2", "acac": "acetylacetonate, C5H7O2"}, "about": "The first step by which one uncharged molecule falls into two, in the gas, which competes with atomic layer deposition. Routes of several steps, chains of radicals, reactions between molecules and those on surfaces weren't searched, and any of them can be far faster. The molecule is a precursor, a co-reactant or a possible by-product of a cycle that deposits a conductor, and may never have been made. Formulas show which atoms are joined, and no multiple bonds.", "method": {"program": "The DFT code, in Gaussian basis sets, with all electrons and scalar relativity (X2C), but for the values that are marked as in plane waves.", "search": "The learned potential OrbMol-v2 searched each species' shapes, conformers and spins. It also ranked the breaking of every bond outside a ring, and the usual eliminations, in which an atom or group moves through a ring of up to six to another that then leaves. It sought the saddles of up to six with low products. DFT followed the loss of each ligand from a metal, and what the potential found likeliest of the rest. Retro-ene steps, those that break two bonds of a ring, and most within one alkyl group weren't searched.", "structures": "The lowest few forms of each low spin, and the saddles, were relaxed in PBE0-D3(BJ), which also gave the harmonic vibrations. That used x2c-TZVPPall on C and H, and the energies' basis on other atoms.", "energies": "Single points on those structures, each with a search for lower electronic states, in x2c-TZVPPall (quadruple zeta from K on) with added diffuse functions, and with no counterpoise correction. Open shells are unrestricted, and so is a singlet where that lowers it. Each species has the spin that is lowest in ωB97M-V, which is the main method, and a saddle has the molecule's. ωB97M(2) is a double hybrid, which can fail badly for a partly filled d shell.", "CCSD(T)": "On restricted Hartree–Fock orbitals, in x2c-TZVPPall, plus MP2's change on going to x2c-QZVPPall with added diffuse functions. Hf to Hg instead have cc-pwCVTZ-PP and cc-pwCVQZ-PP, with core potentials. The valence is correlated, with any shells just under it. It isn't extrapolated to a complete basis.", "plane_waves": "Four functionals that are used on metals' surfaces are shown for comparison, and enter no rate. They are PAW single points on the same structures and spins, with 10 Å or more between periodic images, and cutoffs centred on 510 or 570 eV. RPBE has no dispersion, and optB88-vdW is close kin to rev-vdW-DF2, so their agreement shows little.", "thermal_terms": "An ideal gas of rigid rotors with unscaled harmonic vibrations, in one conformer. The entropy of modes under about 100 cm⁻¹ is damped by Grimme's formula. All the methods share these terms, and the spin–orbit shift.", "charges_and_bond_orders": "Intrinsic charges come from the DFT code's own form of intrinsic atomic orbitals, and bond orders are Wiberg–Mayer indices in similar orbitals.", "rates": "A channel with a saddle has transition-state theory's rate, with no tunnelling. One without is a rough ceiling, as no path was calculated: the equilibrium constant, times the rate at which its products would rejoin at every collision of hard spheres 5 Å across. That ceiling and kT/h cap every channel. A barrier to rejoining, a change of spin or the need to line up can make the real rate lower by powers of ten. Each is then slowed to 100 Pa of N2 by Lindemann and Hinshelwood's formula, with strong collisions and harmonic states. They're forward rates alone, and an error of 10 kJ/mol changes one 8-fold at 300 °C. The shared entropies' error can be tenfold too, and isn't in the spread."}, "check_against_measurements": "A check on 9 measured activation energies (of β-hydride elimination from alkyls of B, Al and Ga, and of the decay of SiH4, Si2H6 and GeH4) missed its marks, as only 5 gave a saddle in PBE0. With ωB97M-V added for such saddles, 9 of the same cases give one, and ωB97M-V is off by a mean of 10 kJ/mol (6.3%), and most on Si2H6, whose saddle lies under its products. Its changes between like molecules are 83% off, and too few are clear for a verdict. On 36 measured main-group bond enthalpies (nearly all to H, halogens or alkyls, and none of them to Ga or In), ωB97M-V is off by a mean of 10 kJ/mol (3.1%), and passes the marks that were set beforehand. Against 5 measured rates of silanes' and aluminium alkyls' eliminations at high pressure, the rates were off by a mean factor of 18.1 in ωB97M-V, 19.8 in PBE0-D3(BJ) and 86.0 in r²SCAN-D4. As free-energy barriers, in ωB97M-V, 8 differences between them of over 0.2 eV (0.68 on average) were 29% off, and 100% had the right sign. So ωB97M-V missed our pass mark (tenfold, with differences under 50% off and 85% right in sign). No transition metal's rate was checked, nor the slowing at low pressure.", "searched": {"starts_of_the_molecule": 44, "channels_ranked_by_the_learned_potential": 23, "saddles_sought": 6, "saddles_that_it_found": 6}, "channels": [{"reaction": "Al(CH3CH(CH2)CH3)2(acac) → AlH(CH3CH(CH2)CH3)(acac) + CH3C(CH2)CH3", "how": "H moves from C to Al through a ring of 4 atoms, and the bond between that Al and C breaks", "products_less_the_molecule": {"enthalpy_at_298_K_kJ_per_mol": {"ωB97M-V": 107.4, "PBE0-D3(BJ)": 113.7, "r²SCAN-D4": 106.6, "ωB97M(2)": 106.9, "CCSD(T)": 104.2}, "agreement": "They agree on its sign, and span 9 kJ/mol, or 9% of ωB97M-V's.", "the_same_in_plane_waves": {"rev-vdW-DF2": 93.8, "r²SCAN+rVV10": 107.6, "optB88-vdW": 94.8, "RPBE": 60.5}, "PBE0-D3(BJ)_entropy_at_298_K_and_1_bar_J_per_mol_K": 187}, "saddle": {"notes": "It's the lowest of 40 tries with the learned potential, refined in PBE0-D3(BJ). Only the potential's own saddle, which lies close by, was followed downhill to both sides.", "over_the_molecule": {"enthalpy_at_298_K_kJ_per_mol": {"ωB97M-V": 201.7, "PBE0-D3(BJ)": 193.8, "r²SCAN-D4": 183.6, "ωB97M(2)": 204.8, "CCSD(T)": 205.1}, "agreement": "They agree on its sign, and span 22 kJ/mol, or 11% of ωB97M-V's.", "the_same_in_plane_waves": {"rev-vdW-DF2": 175.4, "r²SCAN+rVV10": 183.6, "optB88-vdW": 178.2, "RPBE": 181.2}, "PBE0-D3(BJ)_entropy_at_298_K_and_1_bar_J_per_mol_K": 1}, "in_PBE0-D3(BJ)": {"imaginary_wavenumber_cm⁻¹": 600, "breaking": [{"bond": "C–H", "length_Å": 1.598, "PBE0_order": 0.31}, {"bond": "Al–C", "length_Å": 2.202, "PBE0_order": 0.35}], "forming": [{"bond": "Al–H", "length_Å": 1.687, "PBE0_order": 0.44}], "atoms_Å": "Al 0.000 0.000 0.000; C 1.690 -1.411 0.023; H 1.287 -2.412 0.105; H 2.349 -1.077 0.814; C 1.805 -0.830 -1.251; H 0.610 0.183 -1.563; C 1.466 -1.671 -2.451; H 1.298 -1.064 -3.341; H 2.306 -2.349 -2.637; H 0.581 -2.279 -2.267; C 2.886 0.193 -1.474; H 3.000 0.843 -0.606; H 3.832 -0.338 -1.618; H 2.690 0.807 -2.354; C -1.434 -1.325 0.264; H -2.395 -0.873 -0.013; H -1.273 -2.145 -0.447; C -1.549 -1.905 1.675; H -0.572 -2.314 1.963; C -1.914 -0.825 2.685; H -2.012 -1.234 3.694; H -1.162 -0.033 2.718; H -2.870 -0.363 2.419; C -2.561 -3.044 1.737; H -2.294 -3.844 1.043; H -3.556 -2.684 1.459; H -2.628 -3.473 2.741; C 1.877 2.644 2.592; H 2.884 2.370 2.269; H 1.680 2.097 3.516; H 1.836 3.713 2.784; C 0.895 2.213 1.554; O 0.883 0.957 1.307; C 0.064 3.134 0.939; H 0.143 4.176 1.211; C -0.916 2.740 0.016; C -1.836 3.752 -0.587; H -1.679 3.771 -1.668; H -2.868 3.441 -0.420; H -1.682 4.750 -0.182; O -1.081 1.543 -0.346"}}, "forward_rate_at_300_°C": {"log10_per_s_in_100_Pa_of_N2": {"ωB97M-V": -5.2, "PBE0-D3(BJ)": -4.4, "r²SCAN-D4": -3.5, "ωB97M(2)": -5.4, "CCSD(T)": -5.5}, "in_ωB97M-V": {"at_high_pressure": {"log10_per_s": -5.2, "Arrhenius_energy_kJ_per_mol": 208, "log10_of_the_prefactor_per_s": 13.8}, "log10_of_the_share_of_10_Pa_of_this_reactant_that_this_step_alone_would_split_at_equilibrium": 0.0}}}, {"reaction": "Al(CH3CH(CH2)CH3)2(acac) → Al(CH3CH(CH2)CH3)(acac) + CH3CH(CH2)CH3", "how": "a ligand leaves the metal", "products_less_the_molecule": {"enthalpy_at_298_K_kJ_per_mol": {"ωB97M-V": 317.4, "PBE0-D3(BJ)": 299.2, "r²SCAN-D4": 287.4, "ωB97M(2)": 321.2, "CCSD(T)": 308.3}, "agreement": "They agree on its sign, and span 34 kJ/mol, or 11% of ωB97M-V's.", "the_same_in_plane_waves": {"rev-vdW-DF2": 299.0, "r²SCAN+rVV10": 287.1, "optB88-vdW": 301.5, "RPBE": 255.1}, "PBE0-D3(BJ)_entropy_at_298_K_and_1_bar_J_per_mol_K": 210}, "ceiling_on_the_forward_rate_at_300_°C": {"log10_per_s_in_100_Pa_of_N2": {"ωB97M-V": -7.8, "PBE0-D3(BJ)": -6.1, "r²SCAN-D4": -5.1, "ωB97M(2)": -8.2, "CCSD(T)": -7.0}, "in_ωB97M-V": {"at_high_pressure": {"log10_per_s": -7.8, "Arrhenius_energy_kJ_per_mol": 322, "log10_of_the_prefactor_per_s": 21.5}, "log10_of_the_share_of_10_Pa_of_this_reactant_that_this_step_alone_would_split_at_equilibrium": -6.8}}}, {"reaction": "Al(CH3CH(CH2)CH3)2(acac) → Al(CH3C(O)CHC(CH2)O)(CH3CH(CH2)CH3) + CH3CH(CH3)CH3", "how": "H moves from C to C through a ring of 6 atoms, and the bond between that C and Al breaks", "products_less_the_molecule": {"enthalpy_at_298_K_kJ_per_mol": {"ωB97M-V": 95.2, "PBE0-D3(BJ)": 98.9, "r²SCAN-D4": 100.0, "ωB97M(2)": 91.6, "CCSD(T)": 81.0}, "agreement": "They agree on its sign, and span 19 kJ/mol, or 20% of ωB97M-V's.", "the_same_in_plane_waves": {"rev-vdW-DF2": 86.4, "r²SCAN+rVV10": 100.0, "optB88-vdW": 91.6, "RPBE": 54.5}, "PBE0-D3(BJ)_entropy_at_298_K_and_1_bar_J_per_mol_K": 169}, "saddle": {"notes": "It's the lowest of 40 tries with the learned potential, refined in PBE0-D3(BJ). Only the potential's own saddle, which lies close by, was followed downhill to both sides.", "over_the_molecule": {"enthalpy_at_298_K_kJ_per_mol": {"ωB97M-V": 222.4, "PBE0-D3(BJ)": 209.5, "r²SCAN-D4": 204.4, "ωB97M(2)": 225.1, "CCSD(T)": 220.1}, "agreement": "They agree on its sign, and span 21 kJ/mol, or 9% of ωB97M-V's.", "the_same_in_plane_waves": {"rev-vdW-DF2": 196.9, "r²SCAN+rVV10": 202.5, "optB88-vdW": 204.1, "RPBE": 215.8}, "PBE0-D3(BJ)_entropy_at_298_K_and_1_bar_J_per_mol_K": -22}, "in_PBE0-D3(BJ)": {"imaginary_wavenumber_cm⁻¹": 1460, "breaking": [{"bond": "C–H", "length_Å": 1.437, "PBE0_order": 0.41}, {"bond": "Al–C", "length_Å": 2.132, "PBE0_order": 0.45}], "forming": [{"bond": "C–H", "length_Å": 1.49, "PBE0_order": 0.37}], "atoms_Å": "Al 0.000 0.000 0.000; C 0.932 -0.229 -1.904; H 0.200 -0.750 -2.532; H 1.323 -1.032 -1.234; C 2.171 0.148 -2.733; H 1.857 0.874 -3.492; C 2.743 -1.062 -3.457; H 3.593 -0.784 -4.085; H 3.091 -1.811 -2.738; H 1.993 -1.536 -4.093; C 3.227 0.810 -1.861; H 2.843 1.716 -1.389; H 3.548 0.131 -1.066; H 4.109 1.077 -2.447; C -0.860 -1.669 0.521; H -1.197 -1.561 1.561; H -1.778 -1.783 -0.069; C -0.016 -2.943 0.407; H 0.292 -3.061 -0.641; C 1.246 -2.848 1.253; H 1.853 -3.752 1.169; H 1.874 -1.998 0.968; H 0.989 -2.713 2.307; C -0.816 -4.182 0.786; H -1.711 -4.278 0.168; H -1.140 -4.119 1.830; H -0.225 -5.094 0.673; C 2.528 2.468 1.974; H 3.446 1.920 1.750; H 2.254 2.226 3.003; H 2.712 3.538 1.891; C 1.441 2.014 1.063; O 1.181 0.726 1.135; C 0.830 2.866 0.188; H 1.227 3.861 0.050; C -0.188 2.374 -0.709; C -0.094 2.499 -2.096; H 0.464 1.185 -1.931; H -0.970 2.257 -2.689; H 0.605 3.214 -2.512; O -1.009 1.459 -0.261"}}, "forward_rate_at_300_°C": {"log10_per_s_in_100_Pa_of_N2": {"ωB97M-V": -8.1, "PBE0-D3(BJ)": -7.0, "r²SCAN-D4": -6.5, "ωB97M(2)": -8.4, "CCSD(T)": -7.9}, "in_ωB97M-V": {"at_high_pressure": {"log10_per_s": -8.1, "Arrhenius_energy_kJ_per_mol": 230, "log10_of_the_prefactor_per_s": 12.8}, "log10_of_the_share_of_10_Pa_of_this_reactant_that_this_step_alone_would_split_at_equilibrium": 0.0}}}, {"reaction": "Al(CH3CH(CH2)CH3)2(acac) → Al(CH3CH(CH2)CH3)(acac)(CH3) + CH3CHCH2", "how": "C moves from C to Al through a ring of 4 atoms, and the bond between that Al and C breaks", "products_less_the_molecule": {"enthalpy_at_298_K_kJ_per_mol": {"ωB97M-V": 80.2, "PBE0-D3(BJ)": 89.0, "r²SCAN-D4": 79.0, "ωB97M(2)": 82.0, "CCSD(T)": 78.2}, "agreement": "They agree on its sign, and span 11 kJ/mol, or 13% of ωB97M-V's.", "the_same_in_plane_waves": {"rev-vdW-DF2": 74.1, "r²SCAN+rVV10": 81.3, "optB88-vdW": 73.2, "RPBE": 32.8}, "PBE0-D3(BJ)_entropy_at_298_K_and_1_bar_J_per_mol_K": 203}, "saddle": {"notes": "It's the lowest of 40 tries with the learned potential, refined in PBE0-D3(BJ). Only the potential's own saddle, which lies close by, was followed downhill to both sides.", "over_the_molecule": {"enthalpy_at_298_K_kJ_per_mol": {"ωB97M-V": 243.1, "PBE0-D3(BJ)": 238.5, "r²SCAN-D4": 221.1, "ωB97M(2)": 249.4, "CCSD(T)": 248.1}, "agreement": "They agree on its sign, and span 28 kJ/mol, or 12% of ωB97M-V's.", "the_same_in_plane_waves": {"rev-vdW-DF2": 217.0, "r²SCAN+rVV10": 221.9, "optB88-vdW": 215.9, "RPBE": 224.3}, "PBE0-D3(BJ)_entropy_at_298_K_and_1_bar_J_per_mol_K": 4}, "in_PBE0-D3(BJ)": {"imaginary_wavenumber_cm⁻¹": 384, "breaking": [{"bond": "C–C", "length_Å": 2.262, "PBE0_order": 0.34}, {"bond": "Al–C", "length_Å": 2.084, "PBE0_order": 0.39}], "forming": [{"bond": "Al–C", "length_Å": 2.191, "PBE0_order": 0.37}], "atoms_Å": "Al 0.000 0.000 0.000; C -0.426 -0.023 -2.039; H -0.596 1.011 -2.320; H -1.266 -0.697 -2.155; C 0.880 -0.524 -2.136; H 1.016 -1.581 -2.328; C 1.824 -1.198 -0.194; H 1.600 -2.263 -0.263; H 2.788 -0.990 -0.651; H 1.948 -0.953 0.871; C 1.972 0.372 -2.624; H 1.817 0.531 -3.696; H 1.927 1.346 -2.136; H 2.964 -0.047 -2.479; C -0.885 -1.424 1.058; H -1.962 -1.214 1.062; H -0.762 -2.383 0.541; C -0.415 -1.576 2.505; H 0.659 -1.802 2.502; C -0.613 -0.287 3.293; H -0.303 -0.402 4.335; H -0.043 0.542 2.868; H -1.668 0.004 3.288; C -1.116 -2.733 3.207; H -0.958 -3.671 2.670; H -2.195 -2.555 3.249; H -0.757 -2.865 4.232; C 2.239 3.370 1.016; H 2.894 3.304 0.145; H 2.771 2.907 1.849; H 2.041 4.415 1.245; C 0.988 2.598 0.749; O 1.166 1.362 0.472; C -0.250 3.211 0.819; H -0.304 4.260 1.071; C -1.437 2.494 0.597; C -2.762 3.177 0.719; H -3.320 3.045 -0.209; H -3.337 2.691 1.510; H -2.666 4.238 0.942; O -1.457 1.273 0.301"}}, "forward_rate_at_300_°C": {"log10_per_s_in_100_Pa_of_N2": {"ωB97M-V": -8.7, "PBE0-D3(BJ)": -8.3, "r²SCAN-D4": -6.7, "ωB97M(2)": -9.3, "CCSD(T)": -9.2}, "in_ωB97M-V": {"at_high_pressure": {"log10_per_s": -8.7, "Arrhenius_energy_kJ_per_mol": 250, "log10_of_the_prefactor_per_s": 14.1}, "log10_of_the_share_of_10_Pa_of_this_reactant_that_this_step_alone_would_split_at_equilibrium": 0.0}}}, {"reaction": "Al(CH3CH(CH2)CH3)2(acac) → Al(CH3CH(CH2)CH3)(CH3CHCH2)(acac) + CH3", "how": "a covalent bond breaks", "products_less_the_molecule": {"enthalpy_at_298_K_kJ_per_mol": {"ωB97M-V": 348.5, "PBE0-D3(BJ)": 334.2, "r²SCAN-D4": 307.8, "ωB97M(2)": 355.4}, "agreement": "They agree on its sign, and span 48 kJ/mol, or 14% of ωB97M-V's.", "the_same_in_plane_waves": {"rev-vdW-DF2": 332.6, "r²SCAN+rVV10": 309.2, "optB88-vdW": 326.0, "RPBE": 294.0}, "PBE0-D3(BJ)_entropy_at_298_K_and_1_bar_J_per_mol_K": 195}, "ceiling_on_the_forward_rate_at_300_°C": {"log10_per_s_in_100_Pa_of_N2": {"ωB97M-V": -11.5, "PBE0-D3(BJ)": -10.2, "r²SCAN-D4": -7.8, "ωB97M(2)": -12.1}, "in_ωB97M-V": {"at_high_pressure": {"log10_per_s": -11.5, "Arrhenius_energy_kJ_per_mol": 349, "log10_of_the_prefactor_per_s": 20.3}, "log10_of_the_share_of_10_Pa_of_this_reactant_that_this_step_alone_would_split_at_equilibrium": -8.7}}}, {"reaction": "Al(CH3CH(CH2)CH3)2(acac) → Al(CH3CH(CH2)CH3)2 + acac", "how": "a ligand leaves the metal", "products_less_the_molecule": {"enthalpy_at_298_K_kJ_per_mol": {"ωB97M-V": 586.8, "PBE0-D3(BJ)": 557.9, "r²SCAN-D4": 563.6, "ωB97M(2)": 580.9, "CCSD(T)": 577.9}, "agreement": "They agree on its sign, and span 29 kJ/mol, or 5% of ωB97M-V's.", "the_same_in_plane_waves": {"rev-vdW-DF2": 550.1, "r²SCAN+rVV10": 567.3, "optB88-vdW": 556.7, "RPBE": 481.4}, "PBE0-D3(BJ)_entropy_at_298_K_and_1_bar_J_per_mol_K": 237}, "ceiling_on_the_forward_rate_at_300_°C": {"log10_per_s_in_100_Pa_of_N2": {"ωB97M-V": -31.3, "PBE0-D3(BJ)": -28.6, "r²SCAN-D4": -29.1, "ωB97M(2)": -30.7, "CCSD(T)": -30.4}, "in_ωB97M-V": {"at_high_pressure": {"log10_per_s": -31.3, "Arrhenius_energy_kJ_per_mol": 587, "log10_of_the_prefactor_per_s": 22.2}, "log10_of_the_share_of_10_Pa_of_this_reactant_that_this_step_alone_would_split_at_equilibrium": -18.5}}}], "these_channels_together": {"conditions": "10 Pa of the vapour in 100 Pa of N2. In ωB97M-V at 300 °C the fastest is Al(CH3CH(CH2)CH3)2(acac) → AlH(CH3CH(CH2)CH3)(acac) + CH3C(CH2)CH3, which has the rate of its saddle. It's for single molecules, with no oligomer counted.", "fastest_of_them_at_300_°C": "the same in every method", "log10_of_the_forward_rate_per_s": {"100 °C": {"ωB97M-V": -15.3, "PBE0-D3(BJ)": -14.2, "r²SCAN-D4": -12.7, "ωB97M(2)": -15.7, "CCSD(T)": -15.7}, "200 °C": {"ωB97M-V": -9.2, "PBE0-D3(BJ)": -8.3, "r²SCAN-D4": -7.2, "ωB97M(2)": -9.5, "CCSD(T)": -9.5}, "300 °C": {"ωB97M-V": -5.2, "PBE0-D3(BJ)": -4.4, "r²SCAN-D4": -3.5, "ωB97M(2)": -5.4, "CCSD(T)": -5.5}, "400 °C": {"ωB97M-V": -2.3, "PBE0-D3(BJ)": -1.6, "r²SCAN-D4": -0.7, "ωB97M(2)": -2.5, "CCSD(T)": -2.4}}, "spread_across_methods_in_powers_of_ten": {"100 °C": 3.0, "200 °C": 2.4, "300 °C": 2.0, "400 °C": 1.8}, "°C_at_which_the_forward_rate_reaches_0.01_per_s": {"ωB97M-V": 410, "PBE0-D3(BJ)": 385, "r²SCAN-D4": 350, "ωB97M(2)": 420, "CCSD(T)": 410}, "°C_at_which_Al(CH3CH(CH2)CH3)2(acac) → AlH(CH3CH(CH2)CH3)(acac) + CH3C(CH2)CH3_alone_would_split_1%_of_10_Pa_of_its_reactant_at_equilibrium": {"ωB97M-V": 40, "PBE0-D3(BJ)": 60, "r²SCAN-D4": 40, "ωB97M(2)": 40, "CCSD(T)": 35}}, "species": [{"species": "Al(CH3CH(CH2)CH3)2(acac)", "spin_in_ωB97M-V": "singlet", "in_PBE0-D3(BJ)": {"ligands": [{"ligand": "CH3CH(CH2)CH3", "count": 2, "distances_Å": {"Al–C": [1.967]}, "summed_bond_order": 0.78, "intrinsic_charge_e": -0.41}, {"ligand": "acac", "count": 1, "distances_Å": {"Al–O": [1.847, 1.847]}, "summed_bond_order": 0.98, "intrinsic_charge_e": -0.37}], "centre's_charge_e": {"intrinsic": 1.18, "Bader": 2.42}, "dipole_moment_D": 4.41, "highest_filled_level_eV": -6.31, "orbital_gap_eV": 4.36, "zero_point_energy_kJ_per_mol": 935.6, "entropy_at_298_K_J_per_mol_K": 612, "atoms_Å": "Al 0.000 0.000 0.000; C 1.197 -0.683 -1.403; H 0.661 -1.487 -1.927; H 2.044 -1.190 -0.916; C 1.747 0.304 -2.436; H 0.897 0.801 -2.922; C 2.549 -0.402 -3.522; H 2.912 0.297 -4.280; H 3.418 -0.904 -3.086; H 1.947 -1.163 -4.023; C 2.595 1.386 -1.781; H 2.019 1.981 -1.069; H 3.430 0.937 -1.234; H 3.013 2.071 -2.523; C -1.277 -1.227 0.857; H -2.152 -1.333 0.197; H -0.817 -2.224 0.865; C -1.768 -0.894 2.268; H -0.892 -0.795 2.922; C -2.517 0.432 2.303; H -2.894 0.652 3.305; H -1.882 1.267 1.998; H -3.374 0.404 1.624; C -2.643 -2.003 2.839; H -2.112 -2.957 2.849; H -3.541 -2.132 2.226; H -2.965 -1.782 3.861; C 1.774 2.587 2.704; H 2.810 2.331 2.475; H 1.499 2.033 3.604; H 1.694 3.655 2.892; C 0.907 2.139 1.576; O 0.940 0.895 1.314; C 0.128 3.062 0.876; H 0.170 4.099 1.172; C -0.705 2.710 -0.189; C -1.511 3.750 -0.890; H -1.267 3.731 -1.954; H -2.569 3.494 -0.801; H -1.342 4.748 -0.492; O -0.839 1.523 -0.623"}}, {"species": "Al(CH3CH(CH2)CH3)(acac)", "spin_in_ωB97M-V": "doublet", "in_PBE0-D3(BJ)": {"ligands": [{"ligand": "CH3CH(CH2)CH3", "count": 1, "distances_Å": {"Al–C": [1.94]}, "summed_bond_order": 0.86, "intrinsic_charge_e": -0.3}, {"ligand": "acac", "count": 1, "distances_Å": {"Al–O": [1.71, 1.711]}, "summed_bond_order": 1.44, "intrinsic_charge_e": -1.07}], "centre's_charge_e": {"intrinsic": 1.37, "Bader": 2.41}, "atoms_Å": "Al 0.000 0.000 0.000; C 0.351 0.971 -1.642; H 0.818 1.923 -1.362; H -0.619 1.244 -2.074; C 1.209 0.238 -2.677; H 1.328 0.898 -3.545; C 2.597 -0.061 -2.129; H 3.230 -0.528 -2.887; H 2.538 -0.752 -1.281; H 3.096 0.850 -1.791; C 0.528 -1.036 -3.154; H 1.110 -1.528 -3.936; H 0.419 -1.749 -2.330; H -0.466 -0.828 -3.556; C 0.724 -3.481 1.836; H 0.430 -3.870 2.810; H 1.818 -3.490 1.773; H 0.360 -4.168 1.063; C 0.192 -2.115 1.623; O 0.530 -1.574 0.413; C -0.580 -1.424 2.546; H -0.790 -1.943 3.473; C -1.113 -0.150 2.423; C -1.930 0.515 3.466; H -2.055 -0.128 4.337; H -2.922 0.774 3.080; H -1.465 1.452 3.789; O -0.921 0.611 1.305"}}, {"species": "CH3CH(CH2)CH3", "spin_in_ωB97M-V": "doublet", "in_PBE0-D3(BJ)": {"bond_lengths_Å": {"C–H": [1.08, 1.09, 1.1], "C–C": [1.48, 1.52]}, "atoms_Å": "C 0.000 0.000 0.000; H -0.539 0.512 0.787; H -0.554 -0.681 -0.634; C 1.479 0.079 -0.081; H 1.898 -0.704 0.575; C 1.981 -0.205 -1.493; H 1.623 0.559 -2.188; H 3.072 -0.210 -1.528; H 1.628 -1.175 -1.850; C 1.999 1.418 0.432; H 3.091 1.441 0.431; H 1.659 1.609 1.452; H 1.643 2.235 -0.199"}}, {"species": "Al(CH3CH(CH2)CH3)2", "spin_in_ωB97M-V": "doublet", "in_PBE0-D3(BJ)": {"ligands": [{"ligand": "CH3CH(CH2)CH3", "count": 2, "distances_Å": {"Al–C": [1.985]}, "summed_bond_order": 0.85, "intrinsic_charge_e": -0.34}], "centre's_charge_e": {"intrinsic": 0.68, "Bader": 1.47}, "atoms_Å": "Al 0.000 0.000 0.000; C -1.422 1.075 0.874; H -2.385 0.913 0.376; H -1.550 0.683 1.893; C -1.106 2.573 0.916; H -0.163 2.712 1.459; C -2.184 3.356 1.655; H -2.310 2.987 2.675; H -3.146 3.255 1.144; H -1.942 4.421 1.707; C -0.917 3.122 -0.491; H -1.822 2.974 -1.086; H -0.695 4.192 -0.482; H -0.091 2.626 -1.014; C 1.891 0.504 0.338; H 2.193 -0.017 1.258; H 1.915 1.575 0.586; C 2.890 0.216 -0.781; H 2.851 -0.857 -1.009; C 2.508 0.970 -2.047; H 3.210 0.778 -2.861; H 2.496 2.048 -1.863; H 1.511 0.680 -2.398; C 4.317 0.553 -0.369; H 5.031 0.322 -1.164; H 4.406 1.618 -0.138; H 4.611 -0.005 0.523"}}, {"species": "acac", "spin_in_ωB97M-V": "doublet", "in_PBE0-D3(BJ)": {"bond_lengths_Å": {"C–H": [1.08, 1.09], "C–C": [1.46, 1.5], "C–O": [1.22]}, "atoms_Å": "C 0.000 0.000 0.000; H -0.935 0.480 0.280; H 0.037 -1.022 0.381; H 0.848 0.515 0.453; C 0.118 0.008 -1.492; O -0.749 0.499 -2.202; C 1.276 -0.571 -2.166; H 1.235 -0.497 -3.248; C 2.431 -1.211 -1.556; C 3.485 -1.723 -2.500; H 3.055 -2.457 -3.186; H 4.295 -2.178 -1.937; H 3.875 -0.906 -3.112; O 2.542 -1.328 -0.346"}}, {"species": "Al(CH3CH(CH2)CH3)(CH3CHCH2)(acac)", "spin_in_ωB97M-V": "doublet", "in_PBE0-D3(BJ)": {"ligands": [{"ligand": "CH3CH(CH2)CH3", "count": 1, "distances_Å": {"Al–C": [1.966]}, "summed_bond_order": 0.77, "intrinsic_charge_e": -0.4}, {"ligand": "CH3CHCH2", "count": 1, "distances_Å": {"Al–C": [1.988]}, "summed_bond_order": 0.7, "intrinsic_charge_e": -0.43}, {"ligand": "acac", "count": 1, "distances_Å": {"Al–O": [1.838, 1.84]}, "summed_bond_order": 0.98, "intrinsic_charge_e": -0.37}], "centre's_charge_e": {"intrinsic": 1.2, "Bader": 2.41}, "atoms_Å": "Al 0.000 0.000 0.000; C -1.147 -1.328 0.885; H -2.063 -1.447 0.287; H -0.648 -2.305 0.826; C -1.543 -1.055 2.339; H -0.625 -0.947 2.930; C -2.327 0.244 2.473; H -2.635 0.419 3.507; H -1.742 1.109 2.152; H -3.231 0.210 1.857; C -2.339 -2.210 2.933; H -1.779 -3.146 2.871; H -3.275 -2.349 2.383; H -2.591 -2.034 3.982; C 1.191 -0.454 -1.525; H 0.548 -0.780 -2.350; H 1.833 -1.300 -1.251; C 1.965 0.749 -1.854; H 1.548 1.480 -2.537; C 3.311 0.987 -1.276; H 3.645 2.017 -1.416; H 3.333 0.769 -0.200; H 4.075 0.335 -1.726; C 2.012 2.654 2.431; H 3.014 2.396 2.078; H 1.861 2.129 3.376; H 1.951 3.728 2.591; C 1.016 2.166 1.435; O 0.989 0.906 1.257; C 0.184 3.067 0.770; H 0.279 4.118 1.000; C -0.772 2.678 -0.170; C -1.647 3.695 -0.820; H -1.505 3.644 -1.902; H -2.690 3.443 -0.622; H -1.441 4.705 -0.473; O -0.970 1.473 -0.525"}}, {"species": "CH3", "spin_in_ωB97M-V": "doublet", "in_PBE0-D3(BJ)": {"bond_lengths_Å": {"C–H": [1.08]}, "atoms_Å": "C 0.000 0.000 0.000; H 0.208 0.568 0.894; H -0.318 -1.029 0.076; H 0.110 0.460 -0.970"}}, {"species": "AlH(CH3CH(CH2)CH3)(acac)", "spin_in_ωB97M-V": "singlet", "in_PBE0-D3(BJ)": {"ligands": [{"ligand": "CH3CH(CH2)CH3", "count": 1, "distances_Å": {"Al–C": [1.963]}, "summed_bond_order": 0.78, "intrinsic_charge_e": -0.41}, {"ligand": "acac", "count": 1, "distances_Å": {"Al–O": [1.841, 1.841]}, "summed_bond_order": 0.97, "intrinsic_charge_e": -0.38}, {"ligand": "H", "count": 1, "distances_Å": {"Al–H": [1.59]}, "summed_bond_order": 0.88, "intrinsic_charge_e": -0.27}], "centre's_charge_e": {"intrinsic": 1.06, "Bader": 2.4}, "atoms_Å": "Al 0.000 0.000 0.000; C 0.001 -0.733 1.821; H -1.044 -0.899 2.124; H 0.362 0.056 2.494; C 0.797 -2.015 2.082; H 1.841 -1.836 1.794; C 0.786 -2.394 3.557; H 1.385 -3.288 3.752; H -0.237 -2.598 3.890; H 1.177 -1.583 4.175; C 0.284 -3.177 1.241; H -0.775 -3.361 1.448; H 0.381 -2.981 0.171; H 0.830 -4.098 1.458; C 3.013 -1.523 -2.385; H 3.599 -1.969 -1.579; H 3.484 -0.569 -2.631; H 3.032 -2.176 -3.255; C 1.629 -1.269 -1.892; O 1.537 -0.502 -0.881; C 0.534 -1.861 -2.525; H 0.716 -2.497 -3.377; C -0.784 -1.675 -2.104; C -1.905 -2.353 -2.815; H -2.418 -3.014 -2.112; H -1.566 -2.929 -3.673; H -2.631 -1.604 -3.135; O -1.117 -0.951 -1.112; H -0.261 1.549 -0.248"}}, {"species": "CH3C(CH2)CH3", "spin_in_ωB97M-V": "singlet", "in_PBE0-D3(BJ)": {"bond_lengths_Å": {"C–H": [1.08, 1.09], "C–C": [1.33, 1.5]}, "atoms_Å": "C 0.000 0.000 0.000; H -0.482 0.463 -0.853; H 0.556 0.648 0.667; C -0.087 -1.308 0.218; C 0.572 -1.965 1.389; H 1.279 -2.731 1.056; H -0.168 -2.475 2.014; H 1.108 -1.246 2.008; C -0.849 -2.218 -0.691; H -1.301 -1.676 -1.521; H -1.642 -2.738 -0.144; H -0.194 -2.993 -1.101"}}, {"species": "Al(CH3C(O)CHC(CH2)O)(CH3CH(CH2)CH3)", "spin_in_ωB97M-V": "singlet", "in_PBE0-D3(BJ)": {"ligands": [{"ligand": "CH3CH(CH2)CH3", "count": 1, "distances_Å": {"Al–C": [1.939]}, "summed_bond_order": 0.87, "intrinsic_charge_e": -0.29}, {"ligand": "CH3C(O)CHC(CH2)O", "count": 1, "distances_Å": {"Al–O": [1.7, 1.719]}, "summed_bond_order": 1.45, "intrinsic_charge_e": -1.07}], "centre's_charge_e": {"intrinsic": 1.37, "Bader": 2.41}, "atoms_Å": "Al 0.000 0.000 0.000; C -0.830 0.342 -1.719; H -0.252 -0.213 -2.467; H -1.821 -0.126 -1.715; C -0.936 1.819 -2.108; H -1.374 1.872 -3.112; C 0.439 2.469 -2.167; H 1.105 1.933 -2.847; H 0.376 3.505 -2.506; H 0.904 2.483 -1.174; C -1.854 2.576 -1.160; H -1.972 3.616 -1.471; H -1.447 2.581 -0.144; H -2.848 2.123 -1.125; C 1.470 -2.929 2.165; H 1.931 -3.087 3.129; H 1.319 -3.775 1.510; C 1.094 -1.701 1.790; O 0.515 -1.517 0.570; C 1.280 -0.533 2.642; H 1.746 -0.724 3.600; C 0.942 0.742 2.375; C 1.181 1.865 3.322; H 1.655 1.523 4.240; H 1.816 2.621 2.852; H 0.234 2.353 3.569; O 0.351 1.155 1.224"}}, {"species": "CH3CH(CH3)CH3", "spin_in_ωB97M-V": "singlet", "in_PBE0-D3(BJ)": {"bond_lengths_Å": {"C–H": [1.09, 1.1], "C–C": [1.52]}, "atoms_Å": "C 0.000 0.000 0.000; H 0.652 0.873 0.078; H -0.962 0.338 -0.397; H 0.439 -0.683 -0.731; C -0.188 -0.676 1.350; H 0.797 -0.997 1.708; C -1.067 -1.911 1.221; H -0.646 -2.627 0.511; H -1.185 -2.418 2.181; H -2.064 -1.637 0.865; C -0.764 0.296 2.368; H -0.125 1.174 2.487; H -1.752 0.645 2.051; H -0.877 -0.173 3.348"}}, {"species": "Al(CH3CH(CH2)CH3)(acac)(CH3)", "spin_in_ωB97M-V": "singlet", "in_PBE0-D3(BJ)": {"ligands": [{"ligand": "CH3CH(CH2)CH3", "count": 1, "distances_Å": {"Al–C": [1.967]}, "summed_bond_order": 0.77, "intrinsic_charge_e": -0.41}, {"ligand": "CH3", "count": 1, "distances_Å": {"Al–C": [1.956]}, "summed_bond_order": 0.79, "intrinsic_charge_e": -0.42}, {"ligand": "acac", "count": 1, "distances_Å": {"Al–O": [1.845, 1.847]}, "summed_bond_order": 0.96, "intrinsic_charge_e": -0.38}], "centre's_charge_e": {"intrinsic": 1.21, "Bader": 2.42}, "atoms_Å": "Al 0.000 0.000 0.000; C -1.571 0.169 1.172; H -2.339 0.723 0.616; H -1.306 0.829 2.011; C -2.193 -1.111 1.738; H -2.465 -1.762 0.896; C -3.466 -0.821 2.524; H -3.932 -1.738 2.897; H -3.243 -0.184 3.385; H -4.198 -0.296 1.907; C -1.207 -1.879 2.608; H -0.860 -1.252 3.435; H -1.666 -2.773 3.039; H -0.328 -2.199 2.045; C 0.416 1.375 -1.328; H -0.392 1.491 -2.057; H 0.561 2.353 -0.859; H 1.328 1.149 -1.889; C 3.383 -1.423 1.916; H 4.020 -0.567 1.688; H 3.960 -2.342 1.847; H 3.028 -1.293 2.941; C 2.207 -1.417 0.999; O 1.521 -0.346 0.989; C 1.907 -2.543 0.230; H 2.550 -3.405 0.310; C 0.809 -2.611 -0.629; C 0.535 -3.856 -1.404; H -0.453 -4.231 -1.130; H 0.501 -3.614 -2.468; H 1.280 -4.629 -1.227; O -0.017 -1.660 -0.806"}}, {"species": "CH3CHCH2", "spin_in_ωB97M-V": "singlet", "in_PBE0-D3(BJ)": {"bond_lengths_Å": {"C–H": [1.08, 1.09], "C–C": [1.32, 1.49]}, "atoms_Å": "C 0.000 0.000 0.000; H 0.525 0.502 0.806; H -0.525 0.626 -0.711; C 0.003 -1.321 -0.107; H -0.538 -1.779 -0.932; C 0.697 -2.253 0.824; H 1.432 -2.864 0.292; H 1.212 -1.713 1.619; H -0.012 -2.948 1.284"}}], "relaxed_again_in_plane_waves": {"method": "From the same search, relaxed in rev-vdW-DF2 with the spin held, and with vibrations by finite differences. Its entropy is harmonic, at 1 bar, with softer modes raised to 50 cm⁻¹.", "species": [{"species": "Al(CH3CH(CH2)CH3)2(acac)", "in_rev-vdW-DF2": {"spin": "singlet", "entropy_at_298_K_J_per_mol_K": 646, "wavenumbers_cm⁻¹_(imaginary_as_negative)": "31 38 41 44 54 57 82 90 102 121 153 158 170 189 228 233 234 236 257 264 269 336 350 358 380 397 402 407 435 480 544 582 602 627 646 650 667 686 774 803 804 896 896 929 929 936 937 937 938 992 998 1003 1007 1018 1021 1052 1057 1145 1146 1168 1170 1181 1191 1192 1278 1300 1301 1308 1309 1344 1344 1346 1348 1363 1363 1390 1391 1394 1418 1419 1430 1432 1434 1439 1439 1446 1450 1451 1455 1456 1526 1563 2871 2872 2885 2885 2916 2916 2919 2920 2925 2926 2954 2955 2979 2980 2987 2987 2997 2997 2999 2999 3010 3011 3057 3057 3122"}}]}, "run_times": ["search over shapes, conformers and spins, with the learned potential OrbMol-v2, 7 runs (27 to 41 atoms): 97 to 344 s each on 16 vCPUs (AMD EPYC, Intel Xeon).", "rev-vdW-DF2 relaxations and vibrations in plane waves, in the DFT code (41 atoms): 3,379 s on 16 vCPUs (AMD EPYC).", "single points in four functionals in plane waves, in the DFT code, 11 runs (27 to 41 atoms): 111 to 358 s each on 16 vCPUs (AMD EPYC).", "PBE0-D3(BJ) relaxations and vibrations, in the DFT code, 6 runs (27 to 41 atoms): 261 to 1,359 s each on 16 vCPUs (AMD EPYC).", "single points in four functionals, with PBE0's charges and bond orders, in the DFT code, 9 runs (27 to 41 atoms): 106 to 336 s each on 16 vCPUs (AMD EPYC).", "survey of the ways to fall apart, with the learned potential OrbMol-v2 (41 atoms): 103 s on 16 vCPUs (Intel Xeon).", "CCSD(T) in a triple-zeta basis, and MP2 in a quadruple-zeta one, in the DFT code, 9 runs (27 to 41 atoms): 37 to 141 s each on one H200.", "search over shapes, conformers and spins, with the learned potential OrbMol-v2, 6 runs (4 to 14 atoms): 16 to 32 s each on 4 vCPUs (AMD EPYC, Intel Xeon).", "PBE0-D3(BJ) relaxations and vibrations, in the DFT code, 6 runs (4 to 14 atoms): 8 to 58 s each on 4 vCPUs (AMD EPYC).", "single points in four functionals, with PBE0's charges and bond orders, in the DFT code, 6 runs (4 to 14 atoms): 8 to 64 s each on 4 vCPUs (AMD EPYC).", "CCSD(T) in a triple-zeta basis, and MP2 in a quadruple-zeta one, in the DFT code, 3 runs (9 to 13 atoms): 7 to 86 s each on 8 vCPUs (AMD EPYC).", "single points in four functionals in plane waves, in the DFT code, 6 runs (4 to 14 atoms): 65 to 119 s each on 8 vCPUs (AMD EPYC).", "PBE0-D3(BJ) relaxations and vibrations, in the DFT code (27 atoms): 497 s on 8 vCPUs (AMD EPYC).", "single points in four functionals, with PBE0's charges and bond orders, in the DFT code (27 atoms): 301 s on 8 vCPUs (AMD EPYC).", "single points in four functionals in plane waves, in the DFT code, in which at least one calculation stopped for want of memory (27 atoms): 98 s on 8 vCPUs (AMD EPYC).", "CCSD(T) in a triple-zeta basis, and MP2 in a quadruple-zeta one, in the DFT code, 2 runs (14 atoms): 16 to 371 s each on 16 vCPUs (AMD EPYC).", "CCSD(T) in a triple-zeta basis, and MP2 in a quadruple-zeta one, in the DFT code (4 atoms): 4 s on 4 vCPUs (AMD EPYC).", "search for a saddle point, with the learned potential OrbMol-v2, 6 runs (41 atoms): 1,192 to 2,174 s each on 16 vCPUs (AMD EPYC, Intel Xeon).", "PBE0-D3(BJ) saddle search and vibrations, in the DFT code, 3 runs (41 atoms): 354 to 431 s each on 16 vCPUs (AMD EPYC)."]}